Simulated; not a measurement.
{"conductor": "Al3Zr (D023)", "space_group": "I4/mmm (139)", "shape": "a free-standing (110) film with both faces ending in Al", "atoms_in_the_bare_cut's_repeat": "Al28Zr8", "nominal_thickness_nm_at_r²SCAN's_lattice": 1.27, "series": ["The (110) films of Al3Zr (D023) with both faces ending in Al", "Conductors' bare films of about 1.15 nm in thickness"], "about": "The ballistic conductance counts the channels that are open along the current, with the atoms at rest. It's the most that this perfect periodic structure could pass, with ideal contacts, and isn't a resistivity: a real line conducts far less once it's longer than a mean free path, and roughness can scatter its surface's states most.", "method": "Plane-wave PAW DFT in VASP, in r²SCAN, PBEsol, RPBE and PBEsol+SOC, at 450 eV, with the datasets Al and Zr_sv, about 15 Å of vacuum and no dipole correction. The structure is r²SCAN's, and in PBEsol and RPBE it's scaled evenly to that method's own bulk volume, without being relaxed again. PBEsol+SOC adds spin–orbit coupling to PBEsol's converged potential, without further self-consistency. The self-consistent run, which gives the work function, has a Gaussian smearing of 0.06 eV, and k-points that span 60 Å or more. In its fixed potential we took the bands and their slopes at 48 k-points in r²SCAN. Our own script then continued each level linearly across its cell of that mesh, found the chemical potential at 300 K, and averaged the number of open channels over the electrons' energies. The bulk's values are calculated likewise, along the same direction. The nominal thickness is that of a layer that holds the conductor's atoms at the bulk's mean volume for an atom. The excess energy is at 0 K, over as much of the bulk crystal as its atoms make, with the rest as Al metal. That is a lower bound, as the conductor may form a richer compound before it can stand beside that element. 1 fΩ m² is 10⁻¹⁵ Ω m², and one quantum is 77.5 µS.", "structure_found_by": "It's a flat cut through the crystal. It keeps r²SCAN's bulk lattice along its plane, in the shortest repeat. PBEsol relaxed all its atoms, both as cut and from a shaken start with no symmetry. The shaken one ended no lower, to within 10 meV, so r²SCAN then relaxed the other. Longer repeats and other packings weren't searched, so it needn't be the lowest form, and a real film might reconstruct or break up. r²SCAN's relaxation has 0.1 eV of smearing, and k-points that span 40 Å or more. With those it also tried a start with parallel moments and one with mixed signs. No moment of 0.1 μB stayed that lowers the cell by 3 meV, so the final runs start with no spin.", "tests": "Our sums gave free electrons' exact conductance within 1% in one, two and three dimensions, but they can miscount at a node or a small gap, usually upwards, unless the mesh there is very fine. Several metals' bulk conductances are within about 1% of those that a second code, our DFT code, gave by another method, and CoSi's and CuAl2's within 3%. A finer mesh moved most tested bulks' by at most about 1%. In seven films, of Cu, Ru, Mo, NiAl, MoP, CoSi and NbAs, a cutoff of 600 eV, 5 Å more vacuum, denser k-points or a finer mesh for the bands moved r²SCAN's conductance by at most 1.1%, its excess energy by 0.4% and its work function by 0.03 eV (0.7%). ", "lab_check": "The conductance hasn't been checked against measurements. The work functions missed our check, on 24 clean faces of ten elements, in films of 1.5 nm or more, against Derry, Kern and Worth's recommended values (as arXiv:1902.07811 quotes them). On average r²SCAN's were 0.28 eV (5.9%) off, PBEsol's 0.20 eV (4.2%) and RPBE's 0.41 eV (8.7%), mostly too low, where our mark was 5%. Their changes between faces were 38 to 43% off, against a mark of 35%, though about 89% had the right sign.", "results": {"r²SCAN": {"ballistic_conductance_along": {"[1-10]": {"in_quanta_of_2e2_over_h_per_nm_of_width": 4.03, "per_area_of_the_cross_section_per_fOhm_m2": 0.246, "the_bulk's_per_fOhm_m2": 0.43, "over_the_bulk's": 0.572, "quanta_with_the_chemical_potential_shifted_by_eV": {"-0.2": 4.75, "-0.1": 4.37, "+0.1": 4.41, "+0.2": 5.05}}, "[1-1-1]": {"in_quanta_of_2e2_over_h_per_nm_of_width": 4.85, "per_area_of_the_cross_section_per_fOhm_m2": 0.296, "the_bulk's_per_fOhm_m2": 0.313, "over_the_bulk's": 0.944, "quanta_with_the_chemical_potential_shifted_by_eV": {"-0.2": 4.88, "-0.1": 5.06, "+0.1": 4.9, "+0.2": 5.34}}}, "density_of_states_at_the_chemical_potential_per_eV_and_atom_of_the_conductor": 0.265, "the_bulk's_density_of_states": 0.238, "work_function_eV": 4.14, "excess_energy_eV_per_atom": 0.217, "excess_energy_per_nominal_surface_J_m2": 1.29}, "PBEsol": {"lengths_scaled_by": 0.9977, "ballistic_conductance_along": {"[1-10]": {"in_quanta_of_2e2_over_h_per_nm_of_width": 4.19, "per_area_of_the_cross_section_per_fOhm_m2": 0.256, "the_bulk's_per_fOhm_m2": 0.435, "over_the_bulk's": 0.589, "quanta_with_the_chemical_potential_shifted_by_eV": {"-0.2": 4.88, "-0.1": 4.47, "+0.1": 4.49, "+0.2": 4.79}}, "[1-1-1]": {"in_quanta_of_2e2_over_h_per_nm_of_width": 4.91, "per_area_of_the_cross_section_per_fOhm_m2": 0.3, "the_bulk's_per_fOhm_m2": 0.315, "over_the_bulk's": 0.951, "quanta_with_the_chemical_potential_shifted_by_eV": {"-0.2": 5.13, "-0.1": 5.15, "+0.1": 4.99, "+0.2": 5.18}}}, "density_of_states_at_the_chemical_potential_per_eV_and_atom_of_the_conductor": 0.29, "the_bulk's_density_of_states": 0.256, "work_function_eV": 4.14, "excess_energy_eV_per_atom": 0.228, "excess_energy_per_nominal_surface_J_m2": 1.36}, "RPBE": {"lengths_scaled_by": 1.0113, "ballistic_conductance_along": {"[1-10]": {"in_quanta_of_2e2_over_h_per_nm_of_width": 4.12, "per_area_of_the_cross_section_per_fOhm_m2": 0.248, "the_bulk's_per_fOhm_m2": 0.422, "over_the_bulk's": 0.588, "quanta_with_the_chemical_potential_shifted_by_eV": {"-0.2": 4.91, "-0.1": 4.44, "+0.1": 4.53, "+0.2": 4.91}}, "[1-1-1]": {"in_quanta_of_2e2_over_h_per_nm_of_width": 4.85, "per_area_of_the_cross_section_per_fOhm_m2": 0.292, "the_bulk's_per_fOhm_m2": 0.305, "over_the_bulk's": 0.958, "quanta_with_the_chemical_potential_shifted_by_eV": {"-0.2": 4.98, "-0.1": 5.04, "+0.1": 5.0, "+0.2": 5.17}}}, "density_of_states_at_the_chemical_potential_per_eV_and_atom_of_the_conductor": 0.297, "the_bulk's_density_of_states": 0.261, "work_function_eV": 4.01, "excess_energy_eV_per_atom": 0.187, "excess_energy_per_nominal_surface_J_m2": 1.08}, "PBEsol+SOC": {"lengths_scaled_by": 0.9977, "ballistic_conductance_along": {"[1-10]": {"in_quanta_of_2e2_over_h_per_nm_of_width": 3.96, "per_area_of_the_cross_section_per_fOhm_m2": 0.242, "the_bulk's_per_fOhm_m2": 0.434, "over_the_bulk's": 0.556, "quanta_with_the_chemical_potential_shifted_by_eV": {"-0.2": 4.79, "-0.1": 4.34, "+0.1": 4.26, "+0.2": 4.49}}, "[1-1-1]": {"in_quanta_of_2e2_over_h_per_nm_of_width": 4.91, "per_area_of_the_cross_section_per_fOhm_m2": 0.3, "the_bulk's_per_fOhm_m2": 0.315, "over_the_bulk's": 0.952, "quanta_with_the_chemical_potential_shifted_by_eV": {"-0.2": 5.17, "-0.1": 5.1, "+0.1": 4.88, "+0.2": 5.14}}}, "density_of_states_at_the_chemical_potential_per_eV_and_atom_of_the_conductor": 0.294, "the_bulk's_density_of_states": 0.256}}, "agreement_on_the_conductance_per_area": {"[1-10]": {"range_across_methods_as_percent_of_their_mean": 6, "it_is": "below the bulk's in every method"}, "[1-1-1]": {"range_across_methods_as_percent_of_their_mean": 3, "it_is": "below the bulk's in every method"}}, "inside_the_film": {"about": "In r²SCAN. The shares of the conductance along [1-10] weigh each state by its projections on the atoms' spheres, which favour d orbitals.", "layers": 9, "spacings_of_the_top_layers_in_the_bulk_and_here_A": [[1.414, 1.143], [1.414, 1.572], [1.414, 1.405]], "percent_of_the_conductance_by_layer_from_the_top": [["Al4", 4.9], ["Al2Zr2", 19.8], ["Al4", 3.5], ["Al2Zr2", 19.9], ["Al4", 3.8], ["Al2Zr2", 19.9], ["Al4", 3.5], ["Al2Zr2", 19.8], ["Al4", 4.9]]}, "structure_in_r²SCAN": {"repeat_A": [[5.654, 0.0, 0.0], [2.827, 8.6072, 0.0]], "currents'_directions": {"[1-10]": [1.0, 0.0, 0.0], "[1-1-1]": [0.312, 0.95, 0.0]}, "atoms_A": [["Al", 1.414, 4.304, 7.758], ["Al", 4.241, 4.304, 7.758], ["Al", 1.399, 0.0, 7.461], ["Al", -1.399, 0.0, 7.461], ["Al", 0.0, 2.067, 8.577], ["Al", 2.827, 6.54, 8.577], ["Zr", 5.654, 6.546, 8.928], ["Zr", 2.827, 2.061, 8.928], ["Al", 4.241, 4.304, 10.398], ["Al", 1.414, 4.304, 10.398], ["Al", -1.401, 0.0, 10.251], ["Al", 1.401, 0.0, 10.251], ["Al", 2.827, 2.164, 11.727], ["Al", 5.654, 6.443, 11.727], ["Zr", 2.827, 6.597, 11.731], ["Zr", 0.0, 2.011, 11.731], ["Al", 1.414, 4.304, 13.15], ["Al", 4.241, 4.304, 13.15], ["Al", 1.414, 0.0, 13.15], ["Al", -1.414, 0.0, 13.15], ["Al", 0.0, 2.164, 14.573], ["Al", 2.827, 6.443, 14.573], ["Zr", 5.654, 6.597, 14.569], ["Zr", 2.827, 2.011, 14.569], ["Al", 4.241, 4.304, 15.902], ["Al", 1.414, 4.304, 15.902], ["Al", -1.426, 0.0, 16.049], ["Al", 1.426, 0.0, 16.049], ["Al", 2.827, 2.067, 17.723], ["Al", 5.654, 6.54, 17.723], ["Zr", 2.827, 6.546, 17.372], ["Zr", 0.0, 2.061, 17.372], ["Al", 1.414, 4.304, 18.542], ["Al", 4.241, 4.304, 18.542], ["Al", 1.428, 0.0, 18.839], ["Al", -1.428, 0.0, 18.839]]}, "run_times": ["r²SCAN relaxation of a bulk crystal, in VASP, 4 runs (1 to 8 atoms): 12 to 1,015 s each on 16 vCPUs (AMD EPYC, Intel Xeon).", "r²SCAN bands of a bulk crystal, in VASP (8 atoms): 2,958 s on 32 vCPUs (AMD EPYC).", "PBEsol relaxation of a bulk crystal, in VASP, 4 runs (1 to 8 atoms): 6 to 493 s each on 16 vCPUs (AMD EPYC).", "PBEsol bands of a bulk crystal, in VASP (8 atoms): 1,042 s on 32 vCPUs (Intel Xeon).", "RPBE relaxation of a bulk crystal, in VASP, 4 runs (1 to 8 atoms): 6 to 1,514 s each on 16 vCPUs (AMD EPYC, Intel Xeon).", "RPBE bands of a bulk crystal, in VASP (8 atoms): 1,830 s on 32 vCPUs (AMD EPYC).", "PBEsol bands with spin–orbit coupling of a bulk crystal, in VASP (8 atoms): 4,928 s on 32 vCPUs (Intel Xeon).", "PBEsol relaxation of a film, in VASP, 2 runs (36 atoms): 267 to 931 s each on 32 vCPUs (AMD EPYC).", "r²SCAN relaxation of a film, in VASP (36 atoms): 2,084 s on 32 vCPUs (AMD EPYC).", "r²SCAN single point of a film, in VASP, 2 runs (36 atoms): 2,047 to 2,109 s each on 32 vCPUs (AMD EPYC, Intel Xeon).", "r²SCAN bands of a film, in VASP (36 atoms): 3,937 s on 32 vCPUs (AMD EPYC).", "r²SCAN single point of a bulk crystal, in VASP, 2 runs (1 to 8 atoms): 20 to 1,284 s each on 16 vCPUs (AMD EPYC).", "PBEsol bands of a film, in VASP (36 atoms): 2,064 s on 32 vCPUs (AMD EPYC).", "PBEsol single point of a bulk crystal, in VASP, 2 runs (1 to 8 atoms): 5 to 512 s each on 16 vCPUs (AMD EPYC, Intel Xeon).", "RPBE bands of a film, in VASP (36 atoms): 1,519 s on 32 vCPUs (AMD EPYC).", "RPBE single point of a bulk crystal, in VASP, 2 runs (1 to 8 atoms): 37 to 831 s each on 16 vCPUs (AMD EPYC).", "PBEsol bands with spin–orbit coupling of a film, in VASP (36 atoms): 6,878 s on 32 vCPUs (Intel Xeon)."]}